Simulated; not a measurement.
{"formula": "CdGeAs2", "space_group": "I-42d", "property": "Seebeck coefficient against doping and temperature", "of": {"carriers": "holes"}, "method": {"name": "Boltzmann equation at a constant relaxation time, on HSE06's bands with spin–orbit coupling, as our own script fitted them to its levels and r²SCAN's", "program": "The DFT code and BoltzTraP2 26.3.1", "known_error": "In our tests on five undoped semimetals at 300 K, it had the wrong sign in two, and missed the measured coefficients by 8 to 79 μV/K, while it gave another, Fe₂VAl, a false gap of about 1 eV. In our tests on 16 doped crystals with gaps under 1 eV in r²SCAN, it missed 66 measured coefficients by 20 μV/K in the median, and nine in ten by under 70."}, "notes": ["BoltzTraP2 interpolated the bands from 122 k-points that symmetry leaves distinct, and misses further points near the edges by about 2 meV.", "The undoped values hang on the gap, and the coefficient above all on the assumption that electrons and holes have the same relaxation time. At 300 and 600 K they hold only for a perfect crystal, since a real one's defects can outnumber so few carriers. At 300 K the coefficient can be tens of μV/K off, since the sums count no state over 18 kT from the Fermi level.", "Each mass is that of one parabolic band with as many holes and the same conductivity or Seebeck coefficient. Those are of the holes alone, and count the undoped crystal's own among them.", "The values without an axis are for grains of all orientations side by side.", "While one sign of carrier conducts, the coefficient depends on how the relaxation time changes with energy, and not on its length. The second set of values has scattering in proportion to the density of states, which in doped crystals missed measurements by more, nearly always falling short, and sometimes had the wrong sign.", "Doping only moves the Fermi level in the static crystal's bands, which is crude at 10²¹ per cm³. Phonon drag and polarons are left out, and whether the crystal can be so doped or so heated isn't calculated."], "caution": "Some of these results are doubtful; see the notes after them.", "structure": {"cell": {"a": 5.956, "c": 11.243}, "sites": [["Cd", "4a", 0, 0, 0], ["Ge", "4b", 0, 0, 0.5], ["As", "8d", 0.2784, 0.25, 0.125]], "relaxed_in": "r²SCAN+rVV10", "starting_structure": "a calculated one from the Materials Project"}, "values": {"net_doping_per_cm3": [1e+18, 1e+19, 1e+20, 1e+21], "seebeck_coefficient_microvolt_per_K": {"300 K": [319, 167, 84, 36], "600 K": [481, 299, 158, 70], "900 K": [268, 385, 220, 100]}, "seebeck_coefficient_with_scattering_by_density_of_states_microvolt_per_K": {"300 K": [210, 58, 20, 7], "600 K": [294, 161, 50, 13], "900 K": [-332, 142, 90, 20]}, "seebeck_coefficient_by_axis_microvolt_per_K": {"a": {"300 K": [368, 204, 87, 37], "600 K": [509, 322, 161, 71], "900 K": [276, 396, 223, 101]}, "c": {"300 K": [284, 130, 78, 35], "600 K": [445, 267, 153, 69], "900 K": [254, 368, 216, 99]}}, "conductivity_over_relaxation_time_1e18_per_ohm_m_s": {"300 K": [0.13, 1.0, 7.1, 48], "600 K": [0.086, 0.81, 6.6, 47], "900 K": [0.1, 0.67, 6.0, 44]}, "conductivity_over_relaxation_time_by_axis_1e18_per_ohm_m_s": {"a": {"300 K": [0.079, 0.78, 7.2, 46], "600 K": [0.072, 0.71, 6.5, 45], "900 K": [0.095, 0.63, 5.8, 43]}, "c": {"300 K": [0.22, 1.5, 7.0, 52], "600 K": [0.11, 1.0, 6.9, 50], "900 K": [0.12, 0.76, 6.3, 47]}}, "undoped_seebeck_coefficient_microvolt_per_K": {"300 K": -569, "600 K": -325, "900 K": -220}, "undoped_seebeck_coefficient_with_scattering_by_density_of_states_microvolt_per_K": {"300 K": -873, "600 K": -442, "900 K": -286}, "undoped_seebeck_coefficient_by_axis_microvolt_per_K": {"a": {"300 K": -687, "600 K": -337, "900 K": -220}, "c": {"300 K": -416, "600 K": -308, "900 K": -220}}, "undoped_conductivity_over_relaxation_time_1e18_per_ohm_m_s": {"300 K": 2.3e-05, "600 K": 0.012, "900 K": 0.13}, "undoped_conductivity_over_relaxation_time_by_axis_1e18_per_ohm_m_s": {"a": {"300 K": 2e-05, "600 K": 0.011, "900 K": 0.12}, "c": {"300 K": 3e-05, "600 K": 0.014, "900 K": 0.15}}, "undoped_carriers_of_each_sign_per_cm3": {"300 K": 31000000000000.0, "600 K": 2.1e+16, "900 K": 2.7e+17}, "fermi_level_below_the_valence_band_top_eV": {"300 K": [-0.03, 0.05, 0.17, 0.43], "600 K": [-0.14, -0.01, 0.14, 0.42], "900 K": [-0.28, -0.11, 0.09, 0.39]}, "conductivity_mass_in_electron_masses": {"300 K": [0.22, 0.27, 0.39, 0.58], "600 K": [0.33, 0.35, 0.42, 0.6], "900 K": [0.42, 0.42, 0.47, 0.64]}, "seebeck_mass_in_electron_masses": {"300 K": [0.26, 0.33, 0.63, 1.2], "600 K": [0.47, 0.51, 0.71, 1.2], "900 K": [0.67, 0.69, 0.82, 1.2]}, "highest_power_factor_over_relaxation_time_1e10_W_per_m_K2_s": {"300 K": 6.4, "600 K": 23, "900 K": 45}, "doping_at_that_power_factor_per_cm3": {"300 K": 8e+20, "600 K": 9e+20, "900 K": 8e+20}, "seebeck_coefficient_at_that_power_factor_microvolt_per_K": {"300 K": 40, "600 K": 75, "900 K": 108}, "with_a_coefficient_of_at_least_100_microvolt_per_K": {"highest_power_factor_over_relaxation_time_1e10_W_per_m_K2_s": {"300 K": 4.5, "600 K": 22}, "doping_at_that_power_factor_per_cm3": {"300 K": 6e+19, "600 K": 4e+20}, "seebeck_coefficient_at_that_power_factor_microvolt_per_K": {"300 K": 101, "600 K": 100}}, "gap_of_these_bands_eV": 0.52}, "ground_state": {"method": "r²SCAN+rVV10", "program": "dft", "energy_above_hull_meV_per_atom": 0, "magnetic_order": "none"}, "notes_on_the_results": {"notes": ["The bands are r²SCAN's, corrected by a fit to HSE06's own levels at 36 k-points. Near the edges the fit misses a point that is left out of it by about 3 meV, on average.", "The bands have a gap of 0.52 eV, against a gap of 0.13 eV in r²SCAN with spin–orbit coupling. HSE06 was made self-consistent on a thin k-mesh, which can widen a narrow gap by about 0.05 eV.", "Within 0.3 eV of their top, the valence bands have maxima at Γ (one valley) and at Γ (one valley, 0.19 eV lower).", "The undoped crystal's own electrons and holes change the coefficient by 10 μV/K or more up to 10¹⁸ per cm³ at 900 K, and the second set's often at heavier doping and lower temperature too. Those values hang on the gap, and on giving electrons and holes the same relaxation time.", "The highest power factor is sought among the dopings of 10¹⁷ to 10²¹ per cm³ that give the coefficient the carriers' own sign, and leave the Fermi level within 0.5 eV of the gap. At 300 and 600 K its coefficient is under 100 μV/K in size, so the carriers' own conduction of heat would leave a poor thermoelectric.", "The remaining notes are on the crystal's structure and ground state.", "In r²SCAN+rVV10, a gap as narrow as this crystal's is often half the real one, or less."]}, "run_times": {"this_property": ["r²SCAN single point, 2 runs (8 atoms): 9 s (75 k-points) and 12 s (200 k-points) on 4 vCPUs (AMD EPYC).", "r²SCAN single point with band energies, 3 runs (8 atoms, 147 k-points): from 10 s (bands at 3 k-points) to 40 s (bands at 70 k-points) on 4 vCPUs, summing to 61 s.", "r²SCAN+SOC single point with band energies, 5 runs (8 atoms, 5×5×5 k-mesh): from 18 s (bands at 16 k-points) to 63 s (bands at 72 k-points) on 16 vCPUs, summing to 3.1 min.", "Gaussian-process model of a hybrid's correction to the bands, 3 runs: 1 s each on 4 vCPUs (AMD EPYC), summing to 3 s.", "HSE06+SOC single point with band energies, 2 runs (8 atoms, 16 k-points, light settings): 3.6 min (bands at 13 k-points) and 4.8 min (bands at 18 k-points) on 16 vCPUs (AMD EPYC).", "BoltzTraP2, band interpolation and Boltzmann transport (8 atoms, 10 bands, 122 irreducible k-points): 7 s on 4 vCPUs (AMD EPYC).", "BoltzTraP2, band interpolation and search for valleys (8 atoms, 10 bands, 122 irreducible k-points): 7 s on 4 vCPUs (AMD EPYC).", "Together these used 3.2 vCPU-hours."]}}